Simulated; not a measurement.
{"formula": "RuIr3O8", "space_group": "Immm", "property": "surface energy and work function", "of": {"face": "(0 1 1)", "terminations": ["2 O, with RuIr at 0.86 Å beneath it as cut", "2 O, with 2 Ir at 0.86 Å beneath it as cut"]}, "method": {"name": "r²SCAN on a slab", "program": "dft", "known_error": "In our r²SCAN tests on four faces of Fe and Ni, work functions were 0.25 to 1.0 eV too low, and Fe's mean surface energy matched measurement; other magnets' are untested."}, "notes": ["Those differ slightly, which adds to the error of any difference between the runs, and can by itself fail a check.", "The slab was started in the crystal's magnetic order, and no other was tried at the face.", "The surface stress is rough: in our test on one face of a metal, it went from 0.8 to 1.9 N/m with the mesh and the thickness.", "The moments are sizes, for each element's outermost atoms, however deep those lie. Each is within a sphere whose radius is about 0.4 of its atom's shortest bond, so a change in that bond at the face changes the value by that alone.", "The cut breaks 10.6 Ir–O (1.96 Å) and 3.5 Ru–O (1.95 Å) bonds per nm², for the two new faces together.", "The slab's two sides differ, so its energy and stress are their means, and any pair of numbers is in the order of the terminations.", "The slab is bare and stoichiometric. A learned potential (PET-OMat) chose its cut and starting positions, from which r²SCAN relaxed it, with its middle held. A reconstruction may have been missed, and no other thickness was tried.", "The values leave out spin–orbit coupling.", "The remaining notes are on the crystal's structure and ground state.", "Without a U, r²SCAN can turn an insulating oxide or halide with moments into a metal.", "The magnetic orders were compared without spin–orbit coupling, which is strong on Ru, and can change which is lowest.", "r²SCAN can give a metal moments that are too large, or that the real one lacks, and can choose the wrong order."], "structure": {"cell": {"a": 6.301, "b": 6.342, "c": 6.346}, "sites": [["Ru", "2a", 0, 0, 0], ["Ir", "2b", 0, 0.5, 0.5], ["Ir", "4f", 0.2509, 0.5, 0], ["O", "4i", 0, 0, 0.3077], ["O", "4j", 0.5, 0, 0.3081], ["O", "8n", 0.2493, 0.1918, 0]], "relaxed_in": "r²SCAN", "starting_structure": "an ordered model of a disordered alloy, made by putting other elements into a structure from the Materials Project or the Crystallography Open Database and relaxing it with the learned potential PET-OMat", "slab": {"atoms": 36, "thickness_A": 13.5, "surface_cell": {"a": 5.48, "b": 5.48, "gamma": 109.8}}}, "values": {"mean_surface_energy_J_per_m2": 2.2, "work_function_eV": [5.81, 6.03], "mean_tensile_surface_stress_averaged_over_directions_N_per_m": 1.9, "outer_atoms_move_out_from_slab_middle_A": [{"O": 0.07}, {"O": 0.08}], "moment_within_spheres_of_topmost_atoms_μB": [{"Ru": 1.01}, {"Ru": 0.59}], "their_moment_within_spheres_in_the_crystal_μB": [{"Ru": 0.49}, {"Ru": 0.49}]}, "ground_state": {"method": "r²SCAN", "program": "dft", "energy_above_hull_meV_per_atom": 0, "magnetic_order": "ferromagnetic"}, "run_times": {"this_property": ["The learned potential PET-OMat, first guess at the structure, which DFT may not use (12 atoms): 9 s on 4 vCPUs (AMD EPYC).", "The learned potential PET-OMat, screening and relaxations of candidate slabs, 3 runs (at most 96 atoms): from 2.6 min (1 face) to 7.9 min (13 faces) on 16 vCPUs (AMD EPYC), summing to 13 min.", "r²SCAN relaxation in a fixed cell, 2 runs (spin-polarised, cell with vacuum): 7.0 min (36 atoms, 49 k-points, 6 steps) and 10 min (48 atoms, 36 k-points, 5 steps) on 16 vCPUs (AMD EPYC).", "r²SCAN single point, 5 runs (spin-polarised): from 40 s (12 atoms, 1,500 k-points) to 5.0 min (72 atoms, 60 k-points, cell with vacuum) on 16 vCPUs (AMD EPYC), summing to 12 min.", "r²SCAN single point (12 atoms, 1,701 k-points, spin-polarised): 7 s on one H100 GPU.", "r²SCAN single point (12 atoms, 1,500 k-points, spin-polarised): 2.5 min on 4 vCPUs (Intel Xeon Platinum 8375C).", "r²SCAN relaxation in a fixed cell, 4 runs (spin-polarised, cell with vacuum): from 2.3 min (36 atoms, 49 k-points, 6 steps) to 4.2 min (72 atoms, 28 k-points, 6 steps) on 16 vCPUs (AMD EPYC), summing to 13 min.", "r²SCAN single point (36 atoms, 100 k-points, spin-polarised, cell with vacuum): 4.7 min on 16 vCPUs (AMD EPYC).", "Together these used 16 vCPU-hours and 7 s of an H100.", "These runs were for 4 cuts of its faces together."]}}